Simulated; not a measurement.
{"formula": "AlSb", "space_group": "F-43m", "property": "pair of antisites", "of": {"defect": "Al and Sb on each other's sites", "charge": 0}, "method": {"name": "r²SCAN+rVV10 supercell, relaxed in a fixed cell", "program": "dft", "known_error": "It wasn't checked against measurement; in seven tests a larger cell changed it by up to 0.34 eV, and may change it by more where the two atoms aren't neighbours or leave their sites."}, "notes": ["Two nearby atoms of unlike elements, from among Al and Sb, were exchanged in a supercell of 64 atoms that repeats every 12.3 Å, and all atoms were relaxed in the fixed cell.", "Only the neutral defect was calculated, though in a crystal with a gap a charged one may cost less.", "The values leave out spin–orbit coupling.", "The remaining notes are on the crystal's structure and ground state.", "The gap in r²SCAN+rVV10 is typically 20 to 30% too narrow, by our tests.", "With spin–orbit coupling a gap in r²SCAN+rVV10 is usually too narrow, so it needn't be nearer the real one than the gap without."], "values": {"energy_to_exchange_two_nearby_atoms_eV": 2.64}, "structure": {"cell": {"a": 6.159}, "sites": [["Al", "4a", 0, 0, 0], ["Sb", "4c", 0.25, 0.25, 0.25]], "relaxed_in": "r²SCAN+rVV10", "starting_structure": "a measured one from the Crystallography Open Database"}, "ground_state": {"method": "r²SCAN+rVV10", "program": "dft", "energy_above_hull_meV_per_atom": 0, "magnetic_order": "none"}, "notes_on_the_results": {"notes": ["The pair is Al–Sb (2.67 Å), whose exchange takes 2.64 eV.", "The mean distance to the atoms that were nearest to each site goes from 2.67 to 2.81 Å with Sb on Al's site and from 2.67 to 2.56 Å with Al on Sb's site.", "The crystal's gap in r²SCAN+rVV10 is 1.44 eV, and the swap leaves no level deep in it, and no free electrons or holes. Its empty levels lie down to about 0.3 eV under the conduction band.", "A learned potential (PET-OMat) gave DFT its first guess, and found no other low minimum by pushing the atoms around this pair, leaving aside any in which it goes back."]}, "run_times": {"this_property": ["The learned potential PET-OMat, relaxations of a supercell with an antisite pair (64 atoms, 1 defect position): 29 s on 16 vCPUs (AMD EPYC).", "r²SCAN+rVV10 relaxation in a fixed cell, 2 runs (64 atoms, 4 k-points, 3 steps): 66 s to 2.0 min each on 16 vCPUs (AMD EPYC).", "r²SCAN+rVV10 single point, 3 runs (64 atoms): from 47 s (3×3×3 k-mesh) to 95 s (4 k-points, spin-polarised) on 16 vCPUs (AMD EPYC), summing to 3.5 min.", "r²SCAN+rVV10 single point, 2 runs (2 atoms): 2 s (864 k-points) and 2 s (128 k-points) on 4 vCPUs (AMD EPYC).", "Together these used 1.9 vCPU-hours.", "Its runs, timed or not, include those on the perfect crystal."]}}